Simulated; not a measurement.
{"formula": "Sc3Pt2Zn9", "space_group": "Immm", "property": "Bader charges", "method": {"name": "r²SCAN, with Bader's analysis of the density", "program": "our DFT code", "known_error": "In our tests on over 100 crystals, our DFT code's and VASP's mean charges of an element differed by 0.01 e in the median, and by about 0.3 e at most, in perchlorates, where our DFT code's match a calculation with all the electrons."}, "notes": ["Sites are numbered by element in the order of the structure's list, and are given only where an element's atoms differ by 0.05 e or more.", "A Bader charge is not an oxidation state: in a salt it's usually smaller, and in an alloy it also counts how the atoms share the space.", "Our own script averages the atoms' charges, and gives any maximum of the density on a bond between two like atoms of a non-metal or metalloid to those atoms.", "Electrons between the atoms, as in an electride, count as an atom's unless the density has a maximum there.", "The values leave out spin–orbit coupling."], "structure": {"cell": {"a": 4.166, "b": 8.547, "c": 12.597}, "sites": [["Sc", "2a", 0, 0, 0], ["Sc", "4i", 0, 0, 0.3086], ["Pt", "4h", 0, 0.196, 0.5], ["Zn", "2d", 0.5, 0, 0.5], ["Zn", "8l", 0, 0.2775, 0.1309], ["Zn", "8l", 0, 0.3596, 0.3268]], "relaxed_in": "r²SCAN", "starting_structure": "a calculated one from the Alexandria database"}, "values": {"mean_charges_e": {"Sc": 1.59, "Pt": -1.36, "Zn": -0.23}, "charges_of_unlike_sites_e": {"Zn1": 0.19, "Zn2": -0.23, "Zn3": -0.33}, "mean_basin_volumes_Å3": {"Sc": 12.0, "Pt": 23.2, "Zn": 15.8}}, "ground_state": {"method": "r²SCAN", "program": "our DFT code", "energy_above_hull_meV_per_atom": 58, "magnetic_order": "none"}, "run_times": {"this_property": ["Our DFT code, r²SCAN single point with Bader charges (14 atoms, 400 k-points): 27 s on 16 vCPUs (Intel Xeon)."]}}